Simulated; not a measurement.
{"formula": "Tl2AgVSe4", "space_group": "Fddd", "property": "electric field gradients and quadrupole couplings", "method": {"name": "r²SCAN+rVV10", "program": "dft", "known_error": "In our tests on 74 crystals, 83 quadrupole couplings of various elements lay typically 10% from the measured ones, and within 25% four times in five, though small ones can be far off."}, "notes": ["The gradients are for atoms at rest. Vzz is the tensor's principal value of largest size. A coupling is the size of eQVzz/h, for the isotope's tabulated quadrupole moment Q (Stone, IAEA, INDC(NDS)-0833, 2021).", "Spin–orbit coupling is left out, which can move the gradients at and beside Tl. In our tests it moved some heavy elements' by next to nothing, and Bi's in Bi₂Se₃ by over half.", "We haven't compared a gradient at Tl with measurement, so the known error doesn't cover it.", "The remaining notes are on the crystal's structure and ground state.", "r²SCAN+rVV10 puts Cu's and Ag's filled d levels too high, so such a compound's gap is typically 0.6 to 1.1 eV too narrow, and can close."], "values": {"sites": {"Tl": {"Vzz_1e21_V_per_m2": -4.09, "asymmetry": 0.6}, "Ag": {"Vzz_1e21_V_per_m2": -4.82, "asymmetry": 0.37}, "V": {"Vzz_1e21_V_per_m2": 2.53, "asymmetry": 0.33, "Vzz_axis": "along a", "isotope": "51V", "quadrupole_coupling_size_MHz": 3.18, "highest_NQR_line_MHz": 0.673}, "Se": {"Vzz_1e21_V_per_m2": 9.79, "asymmetry": 0.09}}}, "structure": {"origin_choice": 2, "cell": {"a": 5.928, "b": 13.394, "c": 22.135}, "sites": [["Tl", "16g", 0.125, 0.125, 0.444], ["Ag", "8a", 0.125, 0.125, 0.125], ["V", "8b", 0.125, 0.125, 0.625], ["Se", "32h", 0.0794, 0.2718, 0.9371]], "relaxed_in": "r²SCAN+rVV10", "starting_structure": "a calculated one, made by putting other elements into a structure from the Materials Project or the Crystallography Open Database and relaxing it with the learned potential PET-OMat"}, "ground_state": {"method": "r²SCAN+rVV10", "program": "dft", "energy_above_hull_meV_per_atom": 0, "magnetic_order": "none"}, "notes_on_the_results": {"notes": ["By Löwdin's projections, V's d orbitals hold 3.80 electrons, and dxy + dx²−y² − (dxz + dyz)/2 − dz² is +0.08, with z along the axis of Vzz. These counts move charge from anions to cations, so they compare only between sites with like neighbours, and to about 0.03 electron. A positive imbalance makes Vzz more positive, but uneven p orbitals, which aren't counted, often outweigh it."]}, "run_times": {"this_property": ["r²SCAN+rVV10 single point with electric field gradients (16 atoms, 120 k-points): 26 s on 16 vCPUs (Intel Xeon).", "r²SCAN+rVV10 single point (16 atoms, 120 k-points): 27 s on 16 vCPUs (Intel Xeon).", "Together these used 14 vCPU-minutes."]}}